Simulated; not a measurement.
{"formula": "Y2SiO5", "space_group": "P2_1/c", "property": "band gap under pressure", "method": {"name": "r²SCAN, from cells of slightly less and more volume with the shape and atoms relaxed, at 0 K", "program": "dft", "known_error": "In our tests of r²SCAN on nine mostly stiff crystals without moments, the gap's dE/d ln V was on average 1.0 eV from the measured one and its dE/dP 7 meV per GPa, though a soft crystal's error per GPa can be many times that."}, "notes": ["The remaining notes are on the crystal's structure and ground state.", "The gap in r²SCAN is typically 20 to 30% too narrow, by our tests."], "caution": "The crystal's structure or ground state is in some doubt; see the notes after the results.", "structure": {"cell": {"a": 9.051, "b": 6.872, "c": 6.689, "beta": 106.13}, "sites": [["Y", "4e", 0.0268, 0.1253, 0.2325], ["Y", "4e", 0.3763, 0.1394, 0.0621], ["Si", "4e", 0.2995, 0.5884, 0.0277], ["O", "4e", 0.1153, 0.6352, 0.9922], ["O", "4e", 0.1139, 0.119, 0.94], ["O", "4e", 0.292, 0.0713, 0.3404], ["O", "4e", 0.3747, 0.0487, 0.728], ["O", "4e", 0.3961, 0.7188, 0.5216]], "relaxed_in": "r²SCAN", "starting_structure": "a calculated one from the Open Quantum Materials Database"}, "values": {"gap_slope_with_pressure_meV_per_GPa": 20.3, "gap_slope_with_log_volume_eV": -3.05, "least_direct_gap_slope_with_log_volume_eV": -3.32, "hydrostatic_bulk_modulus_GPa": 150}, "measured": ["Measured on Y2SiO5 (X2, C2/c): bulk modulus 108 GPa (ceramic).", "Measured on Y2SiO5 (C2/c): bulk modulus 108 GPa (polycrystal, impulse excitation)."], "ground_state": {"method": "r²SCAN", "program": "dft", "energy_above_hull_meV_per_atom": 12, "band_gap_eV": 5.41, "magnetic_order": "none"}, "notes_on_the_results": {"notes": ["With 2% less and more volume (steps of 0.02 in ln V), and the shape and atoms relaxed, the pressure changes by +3.17 and −2.84 GPa, which is a bulk modulus of 150 GPa. Each 1% of volume changes a by 0.39%, b by 0.25% and c by 0.33%, and the angles too.", "The r²SCAN gap changes by +65 meV when squeezed and by −57 meV when stretched, so dE/d ln V is −3.05 eV and dE/dP is 20.3 meV per GPa.", "The least direct gap changes by +72 meV when squeezed and by −61 meV when stretched, so its dE/d ln V is −3.32 eV and its dE/dP is 22.1 meV per GPa.", "The remaining notes are on the crystal's structure and ground state.", "The crystal lies 12 meV per atom above another structure of this formula, a measured one (COD 1542007) in space group C2/c."]}, "run_times": {"this_property": ["r²SCAN relaxation in a fixed cell, 9 runs (32 atoms, 96 k-points): from 16 s (4 steps) to 2.1 min (5 steps) on 16 vCPUs, summing to 5.4 min.", "r²SCAN single point with band energies, 3 runs (32 atoms, 24 k-points, bands at 58 k-points): 13 to 15 s each on 16 vCPUs (AMD EPYC), summing to 43 s.", "Together these used 98 vCPU-minutes."]}}